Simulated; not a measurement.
{"reaction": "SnCl3(NEt2) → SnHCl3 + EtN=CHMe", "what": "β-Hydride elimination from NEt2 in trichloro(diethylamido)tin, in the gas", "ligands": {"NEt2": "diethylamido"}, "about": "Each species is calculated as one uncharged molecule in vacuum, in its lowest form found, whatever its form in a real solid, liquid or vapour. Molecules are chosen to fill series, and some have never been made.", "series": ["β-Hydride elimination from NEt2 in MCl3(NEt2), in the gas", "β-Hydride elimination from X in SnCl3X, in the gas", "β-Hydride elimination from NEt2 in Sn(NEt2)Z3, in the gas"], "method": {"program": "The DFT code, in Gaussian basis sets, with all electrons and scalar relativity (X2C).", "structures": "Shapes, conformers and spins were searched with the learned potential OrbMol-v2. The lowest few of each spin were then relaxed in PBE0-D3(BJ), which also gave the harmonic vibrations. That used x2c-TZVPPall on C and H, and the energies' basis on other atoms.", "energies": "Single points on those structures, each with a search for lower electronic states, in x2c-TZVPPall (quadruple zeta from K on) with added diffuse functions, and with no counterpoise correction. Open shells are unrestricted, and so is a singlet where that lowers it. Each species has the spin that is lowest in ωB97M-V, which is the main method. ωB97M(2) is a double hybrid.", "CCSD(T)": "On restricted Hartree–Fock orbitals, in x2c-TZVPPall, plus MP2's change on going to x2c-QZVPPall with added diffuse functions. Hf to Hg instead have cc-pwCVTZ-PP and cc-pwCVQZ-PP, with core potentials. The valence is correlated, with any shells just under it, and the rest is frozen. It isn't extrapolated to a complete basis.", "thermal_terms": "An ideal gas at 1 bar, of rigid rotors with PBE0-D3(BJ)'s unscaled harmonic vibrations. The entropy of modes under about 100 cm⁻¹ is damped by Grimme's formula. Only one conformer counts, so entropies and free energies of floppy molecules are rough. All the methods share these terms, and the spin–orbit shift.", "charges_and_bond_orders": "Intrinsic charges and spin populations come from the DFT code's own form of intrinsic atomic orbitals, and bond orders are Wiberg–Mayer indices in similar orbitals.", "spin_orbit_coupling": "Its shift is that of self-consistent two-component PBE0, in a triple-zeta basis with spin–orbit core potentials on heavy atoms. A light degenerate radical has its first-order lowering instead, and a free F, Cl or Br atom has its hydride's shift plus that lowering (an atom's from the DFT code's built-in PBE atom)."}, "check_against_measurements": "This kind of step is unchecked, as the check had no such case. On 16 measured enthalpies of reductive elimination (of H2, CH4, SiH4 or a halogen, mostly from groups 13 and 14), ωB97M-V is off by a mean of 11 kJ/mol (3.7%), and passes the marks that were set beforehand.", "check_of_the_search": "Of 139 random reactions that were searched again, with 2.5 times the effort and other random starts, 0 of 263 species and 2 of 32 saddles came out over 4 kJ/mol lower. The largest fall in a barrier was 41 kJ/mol (13%). The reaction enthalpies moved by a mean of 0.1 kJ/mol (0.04%). That leaves out 1 whose repeat hadn't ended.", "products_less_reactants": {"enthalpy_at_298_K_kJ_per_mol": {"ωB97M-V": 83.6, "PBE0-D3(BJ)": 90.2, "r²SCAN-D4": 84.7, "ωB97M(2)": 87.6, "CCSD(T)": 87.2}, "agreement": "The 5 values agree on its sign. They span 7 kJ/mol, or 8% of ωB97M-V's.", "its_parts_kJ_per_mol": {"ωB97M-V electronic energy": 102.1, "spin–orbit shift": -0.1, "PBE0-D3(BJ) zero-point energy": -18.6, "heating to 298 K": 0.2}, "PBE0-D3(BJ)_entropy_at_298_K_J_per_mol_K": 180, "ωB97M-V_Gibbs_energy_at_1_bar_kJ_per_mol": {"298 K": 30, "500 K": -9, "700 K": -48}, "D3(BJ)_dispersion's_part_of_PBE0's_value_kJ_per_mol": 23.8}, "barrier": {"path": "One step, in the reactant's spin, in which a hydrogen moves from the ligand's β carbon to the centre, through a four-membered ring. No other mechanism was searched, and one may be faster.", "search": "It's the lowest found in 24 tries with the learned potential OrbMol-v2, refined in PBE0-D3(BJ). It was followed downhill to both sides in PBE0-D3(BJ) too.", "check_against_measurements": "This reaction counts as unchecked, as the check had too few cases like it. A check on 9 measured activation energies (of β-hydride elimination from alkyls of B, Al and Ga, and of the decay of SiH4, Si2H6 and GeH4) missed its marks, as only 5 gave a saddle in PBE0. With ωB97M-V added for such saddles, 9 of the same cases give one, and ωB97M-V is off by a mean of 10 kJ/mol (6.3%), and most on Si2H6, whose saddle lies under its products. Its changes between like molecules are 83% off, and too few are clear for a verdict.", "from_the_separate_reactants_to_the_saddle_without_tunnelling": {"enthalpy_at_298_K_kJ_per_mol": {"ωB97M-V": 222.6, "PBE0-D3(BJ)": 213.7, "r²SCAN-D4": 200.8, "ωB97M(2)": 226.1, "CCSD(T)": 226.7}, "agreement": "The 5 values agree on its sign. They span 26 kJ/mol, or 12% of ωB97M-V's.", "its_parts_kJ_per_mol": {"ωB97M-V electronic energy": 238.6, "spin–orbit shift": 0.1, "PBE0-D3(BJ) zero-point energy": -15.4, "heating to 298 K": -0.7}, "PBE0-D3(BJ)_entropy_at_298_K_J_per_mol_K": -6, "ωB97M-V_Gibbs_energy_at_1_bar_kJ_per_mol": {"298 K": 224, "500 K": 225, "700 K": 225}, "D3(BJ)_dispersion's_part_of_PBE0's_value_kJ_per_mol": 0.9}, "saddle_in_PBE0-D3(BJ)": {"imaginary_wavenumber_cm⁻¹": 923, "breaking": [{"bond": "C–H", "length_Å": 1.718, "order": 0.29}, {"bond": "Sn–N", "length_Å": 2.132, "order": 0.53}], "forming": [{"bond": "Sn–H", "length_Å": 1.916, "order": 0.43}], "moving_hydrogen's_intrinsic_charge_e": -0.19, "centre's_intrinsic_charge_e": 1.28, "atoms_Å": "Sn 0.000 0.000 0.000; Cl -2.203 0.654 -0.480; Cl 1.442 0.053 1.836; Cl -0.472 -2.291 0.129; C 1.996 2.493 -2.150; C 0.982 1.459 -1.829; N 1.241 0.151 -1.727; C 2.620 -0.316 -1.669; C 2.687 -1.822 -1.796; H 1.587 3.487 -1.985; H 2.252 2.403 -3.212; H 2.909 2.368 -1.571; H 0.461 1.844 -0.238; H -0.042 1.710 -2.101; H 3.099 -0.002 -0.730; H 3.181 0.147 -2.485; H 2.220 -2.151 -2.725; H 3.728 -2.149 -1.794; H 2.175 -2.314 -0.969"}}, "rates": {"method": "Transition-state theory for this one path, with no tunnelling or recrossing. It's capped where the step or its reverse would outrun the collisions of hard spheres 5 Å across. It's the forward rate alone, in the high-pressure limit, so a small molecule at a reactor's pressure can be far slower, and a surface far faster. The rates aren't checked against measurements, and an error of 10 kJ/mol changes one 8-fold at 300 °C. The methods share their entropies, whose error can be tenfold too, and isn't in the spread.", "200 °C": {"log10_of_the_rate_per_s": {"ωB97M-V": -11.8, "PBE0-D3(BJ)": -10.8, "r²SCAN-D4": -9.4, "ωB97M(2)": -12.2, "CCSD(T)": -12.3}, "spread_across_methods_in_powers_of_ten": 2.9, "in_ωB97M-V": {"set_by": "the saddle", "ΔH_kJ_per_mol": 222, "log10_of_the_prefactor_of_exp(−ΔH/RT)_per_s": 12.7}}, "300 °C": {"log10_of_the_rate_per_s": {"ωB97M-V": -7.4, "PBE0-D3(BJ)": -6.6, "r²SCAN-D4": -5.4, "ωB97M(2)": -7.7, "CCSD(T)": -7.8}, "spread_across_methods_in_powers_of_ten": 2.4, "in_ωB97M-V": {"set_by": "the saddle", "ΔH_kJ_per_mol": 222, "log10_of_the_prefactor_of_exp(−ΔH/RT)_per_s": 12.8}}, "400 °C": {"log10_of_the_rate_per_s": {"ωB97M-V": -4.3, "PBE0-D3(BJ)": -3.6, "r²SCAN-D4": -2.6, "ωB97M(2)": -4.6, "CCSD(T)": -4.6}, "spread_across_methods_in_powers_of_ten": 2.0, "in_ωB97M-V": {"set_by": "the saddle", "ΔH_kJ_per_mol": 222, "log10_of_the_prefactor_of_exp(−ΔH/RT)_per_s": 12.9}}}, "species": [{"species": "SnCl3(NEt2)", "name": "trichloro(diethylamido)tin", "formula": "C4H10Cl3NSn", "spin": "singlet", "starts_relaxed": {"by the learned potential": 32, "by DFT, until clearly higher": 3}, "in_PBE0-D3(BJ)": {"bonds_to_the_centre": [{"ligand": "Cl", "count": 2, "distances_Å": {"Sn–Cl": 2.304}, "bond_order": 0.84, "relaxed_force_constant_N_per_m": 236, "ligand's_intrinsic_charge_e": -0.35}, {"ligand": "Cl", "count": 1, "distances_Å": {"Sn–Cl": 2.321}, "bond_order": 0.79, "relaxed_force_constant_N_per_m": 218, "ligand's_intrinsic_charge_e": -0.37}, {"ligand": "NEt2", "count": 1, "distances_Å": {"Sn–N": 2.004}, "bond_order": 0.84, "relaxed_force_constant_N_per_m": 263, "ligand's_intrinsic_charge_e": -0.25}], "angles_degrees": {"Cl–Sn–Cl": [106, 108], "Cl–Sn–N": [109, 113, 114]}, "centre's_charge_e": {"intrinsic": 1.32, "Bader": 2.07}, "dipole_moment_D": 3.51, "highest_filled_level_eV": -7.08, "orbital_gap_eV": 4.87, "zero_point_energy_kJ_per_mol": 374.1, "entropy_at_298_K_J_per_mol_K": 495, "strongest_harmonic_infrared_bands_[cm⁻¹,km/mol]": [[382, 79], [389, 60], [1214, 45], [2995, 46], [3115, 61]], "atoms_Å": "Sn 0.000 0.000 0.000; Cl -1.785 -1.358 -0.526; Cl -0.859 1.773 1.205; Cl 1.361 -1.242 1.412; C 2.528 2.435 -0.683; C 1.332 2.116 -1.566; N 0.936 0.714 -1.622; C 1.907 -0.165 -2.257; C 1.359 -1.554 -2.496; H 2.752 3.502 -0.718; H 3.422 1.896 -0.999; H 2.325 2.174 0.359; H 0.471 2.704 -1.240; H 1.539 2.422 -2.598; H 2.847 -0.236 -1.693; H 2.157 0.297 -3.220; H 0.428 -1.518 -3.062; H 2.082 -2.155 -3.048; H 1.169 -2.086 -1.557"}}, {"species": "SnHCl3", "name": "trichlorohydridotin", "formula": "HCl3Sn", "spin": "singlet", "starts_relaxed": {"by the learned potential": 16, "by DFT, until clearly higher": 3}, "in_PBE0-D3(BJ)": {"bonds_to_the_centre": [{"ligand": "H", "count": 1, "distances_Å": {"Sn–H": 1.694}, "bond_order": 0.86, "relaxed_force_constant_N_per_m": 234, "ligand's_intrinsic_charge_e": -0.12}, {"ligand": "Cl", "count": 3, "distances_Å": {"Sn–Cl": 2.302}, "bond_order": 0.85, "relaxed_force_constant_N_per_m": 241, "ligand's_intrinsic_charge_e": -0.35}], "angles_degrees": {"Cl–Sn–Cl": [107], "Cl–Sn–H": [112]}, "centre's_charge_e": {"intrinsic": 1.18, "Bader": 1.91}, "dipole_moment_D": 2.01, "highest_filled_level_eV": -9.43, "orbital_gap_eV": 7.14, "zero_point_energy_kJ_per_mol": 27.5, "entropy_at_298_K_J_per_mol_K": 344, "strongest_harmonic_infrared_bands_[cm⁻¹,km/mol]": [[130, 10], [379, 12], [391, 166], [550, 106], [1995, 54]], "atoms_Å": "Sn 0.000 0.000 0.000; H 0.403 -1.642 0.093; Cl 0.072 0.768 -2.169; Cl 1.448 1.296 1.235; Cl -2.123 0.397 0.797"}}, {"species": "EtN=CHMe", "name": "N-ethylethanimine", "formula": "C4H9N", "smiles": "CC=NCC", "spin": "singlet"}], "run_times": ["search over shapes, conformers and spins, with the learned potential OrbMol-v2, 3 runs (5 to 19 atoms): 15 to 144 s each on 4 vCPUs (AMD EPYC).", "PBE0-D3(BJ) relaxations and vibrations, in the DFT code (19 atoms): 514 s on 8 vCPUs (AMD EPYC).", "single points in four functionals, with PBE0's charges and bond orders, in the DFT code, 2 runs (19 atoms): 196 to 200 s each on 8 vCPUs (AMD EPYC).", "PBE0-D3(BJ) relaxations and vibrations, in the DFT code, 2 runs (5 to 14 atoms): 23 to 169 s each on 4 vCPUs (AMD EPYC).", "single points in four functionals, with PBE0's charges and bond orders, in the DFT code, 2 runs (5 to 14 atoms): 47 to 54 s each on 4 vCPUs (AMD EPYC).", "PBE0 single points without and with spin–orbit coupling, in the DFT code, 2 runs (19 atoms): 24 to 25 s each on 8 vCPUs (AMD EPYC).", "CCSD(T) in a triple-zeta basis, and MP2 in a quadruple-zeta one, in the DFT code, 2 runs (19 atoms): 414 to 586 s each on 32 vCPUs (AMD EPYC).", "PBE0 single points without and with spin–orbit coupling, in the DFT code, 2 runs (5 to 14 atoms): 5 to 8 s each on 4 vCPUs (AMD EPYC).", "CCSD(T) in a triple-zeta basis, and MP2 in a quadruple-zeta one, in the DFT code (5 atoms): 21 s on 8 vCPUs (AMD EPYC).", "CCSD(T) in a triple-zeta basis, and MP2 in a quadruple-zeta one, in the DFT code (14 atoms): 19 s on 16 vCPUs (AMD EPYC).", "search for the saddle point, with the learned potential OrbMol-v2 (19 atoms): 363 s on 4 vCPUs (AMD EPYC).", "PBE0-D3(BJ) saddle search and vibrations, in the DFT code (19 atoms): 941 s on 8 vCPUs (AMD EPYC)."]}